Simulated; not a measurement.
{"formula": "Cs3IrF6", "space_group": "C2/m", "property": "spin–orbit splittings at the band edges", "method": {"name": "r²SCAN with spin–orbit coupling", "program": "dft", "known_error": "In our tests on 11 semiconductors with no atom heavier than tellurium, r²SCAN's split-off energies were typically 5% under the measured ones (in Carrier and Wei, arXiv:cond-mat/0403409), while its gaps are usually too narrow, and its spin splittings have had only one test against measurement (Sakano et al., arXiv:1205.3005)."}, "notes": ["The bands, and so the gap, were made self-consistent with spin–orbit coupling, with no atom moved.", "The crystal has an inversion, which with time reversal keeps every level twofold, so no band's spins are split.", "Coordinates of k are in the reciprocal axes of the conventional cell.", "The remaining notes are on the crystal's structure and ground state.", "In our tests on compounds of Rh, Ir, Pd, Pt or Au with oxygen or a halogen, the gap in r²SCAN was typically 30 to 50% narrower than HSE06's, which may itself be too wide.", "With spin–orbit coupling a gap in r²SCAN is usually too narrow, so it needn't be nearer the real one than the gap without."], "structure": {"cell": {"a": 11.381, "b": 6.5, "c": 6.986, "beta": 123.42}, "sites": [["Cs", "2a", 0, 0, 0], ["Cs", "4i", 0.2377, 0, 0.7321], ["Ir", "2d", 0, 0.5, 0.5], ["F", "4i", 0.2985, 0, 0.2256], ["F", "8j", 0.0433, 0.2823, 0.3412]], "relaxed_in": "r²SCAN", "starting_structure": "a calculated one from the Alexandria database"}, "values": {"r²SCAN_gap_without_the_coupling_eV": 3.08, "r²SCAN_gap_with_the_coupling_eV": 2.75, "valence_top_at": "zone-boundary point k = (0.5, 0.5, 0)", "conduction_bottom_at": "Γ", "valence_split_off_energy_eV": 0.75, "valence_spin_splitting_meV": 0, "valence_spin_splitting_coefficient_α_eV_Å": 0, "conduction_spin_splitting_meV": 0, "conduction_spin_splitting_coefficient_α_eV_Å": 0}, "ground_state": {"method": "r²SCAN", "program": "dft", "energy_above_hull_meV_per_atom": 8, "magnetic_order": "none"}, "notes_on_the_results": {"notes": ["Without the coupling, the valence edge at the zone-boundary point k = (1, 0, −0.5) has three levels within 88 meV. With it, the second pair of levels there lies 721 meV lower than the first, and the third 784 meV lower. That fits one threefold level which the crystal field has split, with a split-off energy of 750 meV, though the levels' orbitals weren't examined. The coupling has the reverse of its sign in p orbitals, so papers often give this energy a minus sign.", "Without the coupling, the conduction edge isn't a threefold level that lies clear of the other bands, so it gets no split-off energy."]}, "run_times": {"this_property": ["r²SCAN+SOC single point with band energies (10 atoms, 48 k-points, with a search for the band edges over many further k-points): 40 s on 16 vCPUs (Intel Xeon)."]}}